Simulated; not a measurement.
{"formula": "Sr2In2O5", "space_group": "C2/m", "property": "quasiparticle band gap", "method": {"name": "G₀W₀ from r²SCAN, without phonons or spin–orbit coupling, but for the values that name the coupling", "program": "dft", "known_error": "In our tests on 25 oxides such as SnO₂, CaO and LaAlO₃, G₀W₀ from r²SCAN missed 12 measured band gaps by 0.4 eV on average, either way, and lay 0.3 above 13 edges of absorption."}, "notes": ["For the gap with spin–orbit coupling, each band edge is moved as the coupling moves it in r²SCAN.", "Excitons absorb light below this gap: by some tens of meV in a covalent semiconductor, by up to several tenths of an eV in an oxide, and by 1 to 4 eV where molecular ions or separate groups, such as NO₂⁻ or VO₄³⁻, hold them.", "The DFT code gives the quasiparticle levels, and our own scripts extrapolate them in plane waves and k-points and interpolate them onto a denser mesh of k-points.", "Coordinates of k are in the reciprocal axes of the conventional cell."], "caution": "The crystal's structure or ground state is in some doubt; see the notes after the results.", "structure": {"cell": {"a": 11.621, "b": 4.124, "c": 6.694, "beta": 123.84}, "sites": [["Sr", "4i", 0.3756, 0, 0.7252], ["In", "4i", 0.1117, 0, 0.8079], ["O", "2a", 0, 0, 0], ["O", "4i", 0.122, 0, 0.4998], ["O", "4i", 0.3497, 0, 0.0836]], "relaxed_in": "r²SCAN", "starting_structure": "a calculated one from the Alexandria database"}, "values": {"band_gap_eV": 3.46, "gap_type": "indirect", "valence_top_at": "zone-boundary point k = (0.5, 0.5, −0.5)", "conduction_bottom_at": "Γ", "least_direct_gap_eV": 3.84, "least_direct_gap_at": "Γ", "numerical_error_eV": 0.08, "quasiparticle_weight_at_valence_top": 0.76, "quasiparticle_weight_at_conduction_bottom": 0.83, "gap_between_the_same_states_in_r²SCAN_eV": 2.22, "gap_between_the_same_states_with_bare_exchange_eV": 10.3, "band_gap_with_spin_orbit_eV": 3.46, "least_direct_gap_with_spin_orbit_eV": 3.84}, "ground_state": {"method": "r²SCAN", "program": "dft", "energy_above_hull_meV_per_atom": 87, "band_gap_eV": 2.22, "magnetic_order": "none"}, "notes_on_the_results": {"notes": ["On 72 k-points, with the screening and the empty bands cut off at 100 eV, G₀W₀'s gap is an unconverged 3.04 eV. Extrapolating the mesh, from 32 and 72 points, changes that by −0.01 eV. Extrapolating the basis, by runs with harder PAW files and cutoffs of up to 260 eV on a coarser mesh, and by a remainder that is fitted to higher cutoffs in small cells, changes it by +0.43 eV. The numerical error is about ±0.08 eV, mostly from the basis.", "Spin–orbit coupling changes r²SCAN's gap by under 0.02 eV.", "The remaining notes are on the crystal's structure and ground state.", "Another structure of this formula, a measured one (COD 2002271) in space group Ima2, lies 41 meV per atom below the crystal."]}, "run_times": {"this_property": ["G₀W₀@r²SCAN quasiparticle energies with their ground state, 5 runs (9 atoms): from 4 s (4 k-points, 341 bands, 100 eV screening cutoff) to 23 s (4 k-points, 1,314 bands, 260 eV screening cutoff) on 4 vCPUs (AMD EPYC), summing to 57 s.", "G₀W₀@r²SCAN quasiparticle energies with their ground state (9 atoms, 72 k-points, 341 bands, 100 eV screening cutoff): 9 s on 16 vCPUs (AMD EPYC).", "r²SCAN single point with band energies (9 atoms, 72 k-points, bands at 28 k-points): 5 s on 4 vCPUs (AMD EPYC).", "r²SCAN+SOC single point with band energies (9 atoms, 72 k-points, with a search for the band edges over many further k-points): 11 s on 16 vCPUs (Intel Xeon).", "Together these used 9.5 vCPU-minutes."]}}